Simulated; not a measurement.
{"formula": "LiMgPSe4", "space_group": "I-4", "property": "spin–orbit splittings at the band edges", "method": {"name": "r²SCAN with spin–orbit coupling", "program": "dft", "known_error": "In our tests on 11 semiconductors with no atom heavier than tellurium, r²SCAN's split-off energies were typically 5% under the measured ones (in Carrier and Wei, arXiv:cond-mat/0403409), while its gaps are usually too narrow, and its spin splittings have had only one test against measurement (Sakano et al., arXiv:1205.3005)."}, "notes": ["The bands, and so the gap, were made self-consistent with spin–orbit coupling, with no atom moved.", "Coordinates of k are in the reciprocal axes of the conventional cell.", "The remaining notes are on the crystal's structure and ground state.", "The gap in r²SCAN+rVV10 is typically 20 to 30% too narrow, by our tests."], "values": {"r²SCAN_gap_without_the_coupling_eV": 2.04, "r²SCAN_gap_with_the_coupling_eV": 2.03, "valence_top_at": "zone-boundary point k = (0.5, 0.5, 0)", "conduction_bottom_at": "zone-boundary point k = (0, 0, 1)", "valence_spin_splitting_meV": 0, "valence_spin_splitting_coefficient_α_eV_Å": 0.05, "conduction_spin_splitting_meV": 0, "conduction_spin_splitting_coefficient_α_eV_Å": "under 0.05"}, "structure": {"cell": {"a": 6.264, "c": 9.249}, "sites": [["Li", "2a", 0, 0, 0], ["Mg", "2b", 0, 0, 0.5], ["P", "2c", 0, 0.5, 0.25], ["Se", "8g", 0.2145, 0.2788, 0.1331]], "relaxed_in": "r²SCAN+rVV10", "starting_structure": "a calculated one from the Alexandria database"}, "ground_state": {"method": "r²SCAN+rVV10", "program": "dft", "energy_above_hull_meV_per_atom": 77, "magnetic_order": "none"}, "notes_on_the_results": {"notes": ["Without the coupling, neither edge is a threefold level that lies clear of the other bands, so no split-off energy is given.", "Spins at the valence edge: the band's two branches lie within 1 meV of each other. Near the zone-boundary point k = (0.5, 0.5, 0) they part by 2αk, with a linear coefficient α of 0.05 eV Å along [3 −2 0], under 0.05 along [0 0 1], and next to nothing at right angles to both. The spins mix Rashba's pattern with a radial one. Their component along any one axis makes up at most 68% of their squared length, with each direction of k weighted by its splitting squared. The points that are equivalent to it, or nearly, have other axes, and over them all the share is 36%. Rashba's pattern makes up 47% of the spins' squared length, with the same weights.", "Spins at the conduction edge: the band's two branches lie within 1 meV of each other. Near the zone-boundary point k = (0, 0, 1) they have no splitting that is linear in k, or one with a coefficient under 0.05 eV Å. The fit gives about 0.031, which is too small to be resolved here."]}, "run_times": {"this_property": ["r²SCAN single point, 2 runs (7 atoms): 7 s (4×4×4 k-mesh) and 14 s (6×6×6 k-mesh) on 4 vCPUs (Intel Xeon).", "r²SCAN single point with band energies, 2 runs (7 atoms, 4×4×4 k-mesh): 15 s (bands at 62 k-points) and 18 s (bands at 17 k-points) on 4 vCPUs (Intel Xeon).", "r²SCAN+SOC single point with band energies (7 atoms, 4×4×4 k-mesh, with a search for the band edges over many further k-points): 7 s on 16 vCPUs (AMD EPYC).", "Together these used 5.5 vCPU-minutes."]}}